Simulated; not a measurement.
{"formula": "YMgZr", "space_group": "Pmmn", "property": "plasma frequency and Fermi velocity", "method": {"name": "r²SCAN", "program": "The DFT code and BoltzTraP2 26.3.1", "known_error": "In our tests on 28 metals, its plasma frequencies missed the measured ones by 13% in the median and were mostly too high, most of all in the magnets Fe and FeSn, at 1.7 and 2.6 times the measured."}, "notes": ["BoltzTraP2 interpolated the bands from 234 irreducible k-points. The sums over the Fermi surface are at 300 K, without spin–orbit coupling. The plasma frequency is Drude's, unscreened. All electrons are taken to have one mean free path λ, which isn't calculated. Correlations that make electrons heavier are left out."], "values": {"plasma_frequency_eV": 2.91, "rms_fermi_velocity_1e5_m_per_s": 3.29, "resistivity_times_mean_free_path_1e-16_ohm_m2": 20.8, "lowest_plasma_frequency_eV": 2.1, "highest_plasma_frequency_eV": 3.59, "resistivity_times_mean_free_path_along_best_axis_1e-16_ohm_m2": 12.9, "resistivity_times_mean_free_path_along_worst_axis_1e-16_ohm_m2": 39.9}, "structure": {"origin_choice": 2, "cell": {"a": 3.492, "b": 4.338, "c": 10.466}, "sites": [["Y", "2a", 0.25, 0.25, 0.2457], ["Mg", "2a", 0.25, 0.25, 0.5752], ["Zr", "2a", 0.25, 0.25, 0.9347]], "relaxed_in": "r²SCAN", "starting_structure": "a calculated one from the Alexandria database"}, "ground_state": {"method": "r²SCAN", "program": "dft", "energy_above_hull_meV_per_atom": 101, "magnetic_order": "none"}, "notes_on_the_results": {"notes": ["The plasma frequency is 3.59 eV along a, 2.85 along b and 2.10 along c, with a root mean square of 2.91. On their own k-mesh, these sums have 0.79 states per eV and atom at the Fermi level.", "The resistivity times λ is 12.9 × 10⁻¹⁶ Ω m² along a, 23.8 along b and 39.9 along c, with a harmonic mean of 20.8."]}, "run_times": {"this_property": ["r²SCAN single point with band energies (6 atoms, 270 k-points, bands at 100 k-points): 12 s on 4 vCPUs (AMD EPYC).", "r²SCAN single point with band energies, 2 runs (6 atoms, 270 k-points): 7 s (bands at 234 k-points) and 8 s (bands at 320 k-points) on 16 vCPUs (AMD EPYC).", "BoltzTraP2, band interpolation and Boltzmann transport, 2 runs (6 atoms, 8 bands): 3 s (100 irreducible k-points) and 4 s (234 irreducible k-points) on 4 vCPUs (AMD EPYC).", "Together these used 5.3 vCPU-minutes."]}}